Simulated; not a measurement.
{"formula": "Y3Cu2CmO8", "space_group": "P4mm", "property": "Bader charges", "method": {"name": "r²SCAN+U (U = 3 eV on Cu), with Bader's analysis of the density", "program": "our DFT code", "known_error": "In our tests on over 100 crystals, our DFT code's and VASP's mean charges of an element differed by 0.01 e in the median, and by about 0.3 e at most, in perchlorates, where our DFT code's match a calculation with all the electrons."}, "notes": ["Sites are numbered by element in the order of the structure's list, and are given only where an element's atoms differ by 0.05 e or more.", "A Bader charge is not an oxidation state: in a salt it's usually smaller, and in an alloy it also counts how the atoms share the space.", "Our own script averages the atoms' charges, and gives any maximum of the density on a bond between two like atoms of a non-metal or metalloid to those atoms.", "The values leave out spin–orbit coupling.", "The remaining notes are on the crystal's structure and ground state.", "Nearly all the compounds of Cm from which the hull is built are copies of like elements' compounds, so a missing competing phase is likelier than usual.", "In our tests on ten oxides and oxychlorides of divalent Cu, the gap in r²SCAN with a U missed measured ones by 0.4 eV on average, and was from 1.0 too narrow to 0.4 too wide.", "With spin–orbit coupling a gap in r²SCAN+U is usually too narrow, so it needn't be nearer the real one than the gap without.", "r²SCAN+U can choose the wrong magnetic order, or give one to a crystal that really has none."], "structure": {"cell": {"a": 3.87, "c": 11.754}, "sites": [["Y", "1a", 0, 0, 0], ["Y", "1a", 0, 0, 0.298], ["Y", "1b", 0.5, 0.5, 0.4926], ["Cu", "1a", 0, 0, 0.6401], ["Cu", "1b", 0.5, 0.5, 0.148], ["Cm", "1b", 0.5, 0.5, 0.7964], ["O", "2c", 0.5, 0, 0.1475], ["O", "2c", 0.5, 0, 0.3945], ["O", "2c", 0.5, 0, 0.6395], ["O", "2c", 0.5, 0, 0.902]], "relaxed_in": "r²SCAN+U (U = 3 eV on Cu)", "starting_structure": "a guess, made by putting other elements into another crystal's structure, with its cell estimated from like compounds, by learned potentials and a fit to DFT's volumes"}, "values": {"mean_charges_e": {"Y": 2.22, "Cu": 1.05, "Cm": 2.08, "O": -1.36}, "charges_of_unlike_sites_e": {"O1": -1.32, "O2": -1.43, "O3": -1.29, "O4": -1.38}, "mean_basin_volumes_Å3": {"Y": 12.2, "Cu": 11.3, "Cm": 16.4, "O": 12.5}}, "ground_state": {"method": "r²SCAN+U", "program": "our DFT code", "energy_above_hull_meV_per_atom": 30, "magnetic_order": "antiferromagnetic"}, "run_times": {"this_property": ["Our DFT code, r²SCAN+U single point with Bader charges (28 atoms, 100 k-points, spin-polarised): 1.9 min on 16 vCPUs (Intel Xeon)."]}}